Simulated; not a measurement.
{"formula": "Ti3NbN4", "space_group": "Pm-3m", "property": "dilute substitutional solute", "of": {"solute": "Al"}, "method": {"name": "r²SCAN supercell, relaxed in a fixed cell and corrected for its strain", "program": "dft", "known_error": "In pure non-magnetic metals, plain r²SCAN missed 22 measured heats of solution by 0.13 eV on average and up to 0.5, 32 changes of volume by 0.6 Å³ and up to 3.8, with transition metals' the worst, and 18 bindings with a vacancy by 0.07 eV and up to 0.2, and all three heats at saturation were 0.3 to 0.7 eV too high; no compound was checked."}, "notes": ["One atom of Al took the place of one of Nb or Ti or N in a supercell of 72 atoms that repeats every 9.6 Å, and the atoms were relaxed in the fixed cell. Each of four unlike sites was calculated.", "No site between the atoms was calculated. Each relaxation kept its starting symmetry, so a lower form with less would have been missed. Zero-point motion and the entropy of vibrations are left out.", "An element's sites are numbered in the order in which the structure lists them."], "structure": {"cell": {"a": 4.285}, "sites": [["Ti", "3c", 0, 0.5, 0.5], ["Nb", "1a", 0, 0, 0], ["N", "1b", 0.5, 0.5, 0.5], ["N", "3d", 0.5, 0, 0]], "relaxed_in": "r²SCAN", "starting_structure": "an ordered model of a disordered alloy, made by putting other elements into a structure from the Materials Project or the Crystallography Open Database and relaxing it with the learned potential PET-OMat"}, "values": {"replaces": "Nb", "heat_of_solution_from_its_element_eV": -1.89, "chemical_potential_of_the_replaced_atom_for_that_heat_from_its_element_eV": -1.65, "heat_of_solution_at_saturation_eV": 0.34, "change_of_volume_Å3_per_solute_atom": -5.2}, "ground_state": {"method": "r²SCAN", "program": "dft", "energy_above_hull_meV_per_atom": 61, "magnetic_order": "none"}, "notes_on_the_results": {"notes": ["Its heat of solution on Nb is −1.89 eV, counted from fcc Al (space group Fm-3m), so dissolving it gives off heat. That is for the growth of the host that favours the solute most, with a chemical potential, counted from the element at 0 K, of −1.65 eV for Nb, in equilibrium with N₂ gas at 1000 K and 1 bar and solid TiN from the Materials Project. It would be −1.20 eV on Ti, 6.10 eV on N1 and 6.68 eV on N2, in the growth that favours each. So those differences aren't site preferences. In a growth in which the host is poorest in Nb, the Al prefers the site of Nb to that of Ti by 0.69 eV. In a growth in which the host is poorest in Ti, the Al prefers the site of Nb to that of Ti by 0.69 eV. In a growth in which the host is poorest in N, the Al prefers the site of Nb to that of Ti by 0.69 eV. At saturation the heat on Nb is 0.34 eV, with chemical potentials, counted from the elements at 0 K, of −1.07 eV for Al and −0.48 eV for Nb, in equilibrium with solid TiN from the Materials Project and solid AlN from the Materials Project. The higher that is, the less dissolves. The host lies 61 meV per atom above its competing phases, which set the chemical potentials. Its own atoms' are on average that much higher, and one element's may be several times that, which would shift the heats.", "Relaxing moves the nearest atoms: 6 N by 0.11 Å inwards on average. By the cell's stress and the host's bulk modulus, each atom of Al would shrink the crystal by 5.2 Å³, or 53% of a mean atom's volume. For the fixed cell's strain, 0.02 eV has been taken off its energy there. No moment was put on the solute."]}, "run_times": {"this_property": ["Choice of a supercell: 3 s on 16 vCPUs (Intel Xeon).", "r²SCAN single point, 11 runs: from 18 s (8 atoms, 1,944 k-points) to 3.3 min (72 atoms, 6×6×6 k-mesh) on 16 vCPUs (AMD EPYC), summing to 13 min.", "r²SCAN relaxation in a fixed cell, 8 runs (72 atoms, 3×3×3 k-mesh): from 19 s (5 steps) to 71 s (7 steps) on 16 vCPUs (AMD EPYC), summing to 5.5 min.", "Together these used 5.0 vCPU-hours.", "Its runs, timed or not, include those on the perfect crystal, but not any shared ones behind its elements' energies and its competing phases."]}}